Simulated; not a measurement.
{"formula": "C36H42Cr", "space_group": "C2", "property": "magnetic ground state among collinear orders", "method": {"name": "r²SCAN+rVV10", "program": "dft", "known_error": "On insulators without a U in our tests, it told rightly whether a magnet has a net moment or is an antiferromagnet in 124 of 135, missed measured ordered moments by 0.4 μB on average, and gave an order to 9 of 22 that really have none. Its competing phases and elements may have used any of our builds. Put on one zero, their energies agreed within 0.13 meV per atom in nine of ten, but about one magnetic run in fifty ended in another state."}, "notes": ["The moments are spins alone, and a site's is that within a sphere whose radius is about 0.4 of its atom's shortest bond.", "Without a U, the gap in r²SCAN+rVV10 of a compound with moments on an open d shell can be several times too narrow."], "caution": "Some of these results are doubtful; see the notes after them.", "structure": {"cell": {"a": 18.01, "b": 8.257, "c": 10.209, "beta": 118.91}, "sites": [["Cr", "2a", 0, -0.0032, 0], ["C", "4c", 0.0105, 0.1468, 0.6964], ["C", "4c", 0.0116, 0.3888, 0.8439], ["C", "4c", 0.0293, 0.3281, 0.7188], ["C", "4c", 0.0494, 0.0545, 0.8442], ["C", "4c", 0.0883, 0.7998, 0.0733], ["C", "4c", 0.0979, 0.1455, 0.9771], ["C", "4c", 0.1015, 0.3259, 0.9551], ["C", "4c", 0.1008, 0.803, 0.3749], ["C", "4c", 0.1194, 0.7866, 0.5227], ["C", "4c", 0.1253, 0.3574, 0.8278], ["C", "4c", 0.1251, 0.9292, 0.1757], ["C", "4c", 0.1316, 0.0877, 0.1257], ["C", "4c", 0.1479, 0.907, 0.3348], ["C", "4c", 0.1516, 0.5325, 0.8268], ["C", "4c", 0.1897, 0.2494, 0.8157], ["C", "4c", 0.1874, 0.8703, 0.6356], ["C", "4c", 0.2162, 0.99, 0.4491], ["C", "4c", 0.236, 0.9711, 0.5979], ["H", "4c", 0.0005, 0.393, 0.6119], ["H", "4c", 0.0076, 0.5201, 0.8477], ["H", "4c", 0.0361, 0.0969, 0.6269], ["H", "4c", 0.0414, 0.3342, 0.1492], ["H", "4c", 0.0582, 0.1285, 0.3673], ["H", "4c", 0.0466, 0.7393, 0.2884], ["H", "4c", 0.0684, 0.9325, 0.835], ["H", "4c", 0.0781, 0.6868, 0.1162], ["H", "4c", 0.0802, 0.709, 0.5498], ["H", "4c", 0.1033, 0.7831, 0.9838], ["H", "4c", 0.1031, 0.6202, 0.8138], ["H", "4c", 0.138, 0.3898, 0.0612], ["H", "4c", 0.157, 0.1805, 0.2117], ["H", "4c", 0.1651, 0.5499, 0.7344], ["H", "4c", 0.1788, 0.1211, 0.8241], ["H", "4c", 0.1881, 0.2693, 0.7083], ["H", "4c", 0.2098, 0.5608, 0.9298], ["H", "4c", 0.2021, 0.8564, 0.7513], ["H", "4c", 0.2109, 0.5378, 0.3159], ["H", "4c", 0.2538, 0.2794, 0.9032], ["H", "4c", 0.2546, 0.0704, 0.4222]], "relaxed_in": "r²SCAN+rVV10", "starting_structure": "a measured one from the Crystallography Open Database"}, "values": {"magnetic_order": "ferromagnetic", "kind_of_order_is_decided_in_this_method": false, "net_moment_μB_per_formula_unit": 2.0, "magnetisation_T": 0.035, "site_moments_μB": {"Cr": 1.93}}, "ground_state": {"method": "r²SCAN+rVV10", "program": "dft", "energy_above_hull_meV_per_atom": 158}, "notes_on_the_results": {"notes": ["The magnetic order is undecided, since the lowest states are too close to rank with confidence. One of them has opposed spins and no net moment, and the values are for another. The spins lie 8.3 Å or more apart and hardly couple, so they would be paramagnetic at all but the lowest temperatures.", "This is the lowest state found from seven collinear starts. With the full k-points, and relaxed only where that promised a gain, the best other state, in which the share of Cr–Cr pairs that are opposed is none at 8.26 Å, all at 9.91 Å and none at 10.21 Å, lies within 0.1 meV per Cr of it.", "Other spin states of Cr were relaxed from the one that is given, of a net 2 μB per Cr, with any net moment held. They kept its symmetry, so another distortion could lower them. The state without spin polarisation lies 1046 meV per Cr higher. Holding a net 4 μB per Cr in place of 2 costs 1.9 eV with no atom moved, so that wasn't relaxed."]}}